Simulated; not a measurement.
{"film": "amorphous In–Ga–Zn oxide (In:Ga:Zn = 2:2:1)", "defect": "one added H", "method": "Plane-wave PAW DFT in VASP 6.6.1, with the potentials In_d, Ga_d_GW, Zn, O and H, at 450 eV, in a periodic amorphous cell of about 72 metal atoms, made self-consistent at the one k-point (¼, ¼, ¼). Each run begins with a rough one in PBEsol, which in a charged cell gives a BRMIX warning, as it starts from neutral atoms. Every run is a single point at a structure that r²SCAN relaxed in our DFT code, in a cell that a learned potential had quenched. A defect's structure is a minimum from a search about one site. It needn't be the lowest there, nor its charge the stable one. The cell has one defect for about 100 O, and a uniform background cancels any charge. Its O are matched to the perfect film's by the least movement, which also names any vacant site, and a distance from the defect is from the nearest of that site and its H. r²SCAN and LAK are meta-GGAs, and HSE06 is a screened hybrid. A shift is a core electron's binding energy, as XPS sees it, less its element's mean in the perfect cell. An initial-state shift has no hole, and is that of the depth of r²SCAN's 1s level, for the metals too. A shift with the hole comes from the cost in total energy of taking an electron from one atom's O 1s, In 3d, Ga 2p or Zn 2p shell and out of the cell, while the valence electrons relax, without spin, and the atoms and the other core electrons are held. That cost less the 1s level's depth is set against its mean over eight O, or two atoms of that metal, drawn at random from the perfect cell, and the difference is added to the initial-state shift. A defect's cell is aligned with the perfect one on the levels of the half of the atoms that lie furthest from the defect. The atoms described are any hydroxyl's O, the nearest metal to any H on metal and, where electrons are trapped, the nearby metal or pair of metals whose spheres gain most s electrons in r²SCAN. Beside an H, those must also match the metals that hold the electrons in our DFT code. If that leaves no O or no metal, the most changed one is added, which is that within 4 Å whose 1s level the defect moves most, up or down. In, Ga and Zn count as bonded to O within 2.65, 2.35 and 2.5 Å, and to H within 2.45, 2.2 and 2.25, and H to O within 1.3.", "film's_making": "The film is modelled by 8 cubic, periodic and stoichiometric cells of 168 atoms, with no surface and no hydrogen of their own. A learned potential cooled each from a melt, at 10 K/ps from 1,900 to 700 K, at no pressure. r²SCAN relaxed the cells to zero pressure, though a cube keeps a shear stress of about 1 GPa, and aged them: it put a vacancy (neutral, and +2) or a proton at each O, or a hydride beside each metal atom, relaxed, undid that and relaxed again, and kept any form that was over 0.04 eV lower with no O–O or metal–metal bond. A wider search can still find lower ones. A sputtered or ALD film isn't made so, and its structure may differ.", "known_errors": "An initial-state shift can have the wrong sign beside a defect: in our first 450 or so defects, r²SCAN's hole added 0.4 to 1.0 eV at a hydroxyl, and took 0.3 to 1.0 eV from a metal with trapped electrons, 0.2 ± 0.1 from a hydride's metal and 0.1 ± 0.2 from an O beside a vacancy. Beside a charged defect that was alone, with no free carriers, the shifts would be roughly 0.2 eV higher for each positive charge and lower for each negative one, which can be 100% of them, and that isn't added. The few drawn atoms leave the zero of the shifts with a hole unsure by about 0.04 eV, or 8% of a shift of 0.5 eV. In five defects' cells, a cutoff of 600 eV or four k-points moved r²SCAN's shifts by at most 0.01 eV, or 2% of their mean size. Between gases, such shifts were within about 5% of those of PySCF with all electrons, though each metal had only two or three gases. No larger cell was tried, and no second code has repeated a film.", "lab_check": "Against hydroxyls' measured O 1s shifts in eight crystalline hydroxides and oxyhydroxides, r²SCAN's were 14% (0.16 eV) off on average, mostly too small, which passes our bar of 25%. LAK's and HSE06's were 12% off. In amorphous InGaZnO₄, ZnGa₂O₄ and ZnAl₂O₄, seven separations of O 1s from a metal's line, less the same in that metal's own oxide, were 92% (0.23 eV) off in r²SCAN, which misses that bar, though the sources themselves scatter by 0.1 to 0.3 eV. The shifts of metal–metal bonds in GaSe and InSe had the right sign and were 33% too small, but are too few for a test. No shift at a vacancy or a hydride was checked.", "series": "XPS shifts: added H atoms in amorphous In–Ga–Zn oxide (In:Ga:Zn = 2:2:1)", "cell": {"name": "cell 7, site 156", "atoms_with_no_defect": "In28 Ga28 Zn14 O98", "side_Å": 12.85, "film's_density_g/cm³": 5.88}, "charge": "−1", "hydrogen_is": "H on metal", "atoms_within_4_Å_of_the_defect_or_described_below,_by_their_numbers_in_this_cell,_xyz_in_Å": "H 168: 0.00 0.00 0.00; In 13: 1.21 -0.16 -1.42; In 26: -1.14 -0.90 1.42; O 76: 0.80 -0.84 2.27; O 163: -2.63 -0.81 -0.15; O 156: 0.03 1.32 -2.42; O 140: 0.38 2.70 0.47; In 5: 0.99 1.43 2.19; O 100: 0.14 -1.77 -2.38; O 136: 2.45 -1.61 -0.48; O 152: -1.24 1.00 2.55; In 17: -1.02 2.69 -1.21; O 116: -0.66 -3.03 0.66; O 81: 2.54 1.64 -1.15; O 121: -2.54 2.26 0.17; In 18: 2.10 -2.32 1.41; O 110: 3.04 1.11 1.58; Ga 47: -3.60 0.78 0.10; In 2: -0.07 -3.55 -1.34; Ga 37: 1.82 3.43 -0.53", "about_this_form": ["This form came from a search for H on metal, which usually isn't the lowest at this charge: in r²SCAN a hydroxyl beside a metal–metal bond is often lower."], "atoms": [{"line": "O 1s of atom 76", "is": "the most changed O within 4 Å", "neighbours_(and_how_many_O_each_metal_has)": "In at 2.12 Å (5 O), In at 2.15 Å (5 O), In at 2.27 Å (6 O), In at 2.40 Å (5 O)", "from_the_defect_Å": 2.55, "in_the_perfect_film": "In at 2.09 Å (5 O), In at 2.22 Å (6 O), In at 2.27 Å (6 O), In at 2.39 Å (6 O)", "moved_from_there_Å": 1.45, "initial-state_shift_in_r²SCAN_eV": -0.53, "of_which_the_change_from_the_perfect_film_eV": -0.5, "shift_with_the_hole_eV": {"r²SCAN": -0.88, "LAK": -0.91, "HSE06": -0.89}}, {"line": "In 3d of atom 13", "is": "the nearest metal to an H on metal", "neighbours": "O at 2.13, 2.14, 2.16, 2.22 and 2.25 Å; H at 1.87 Å; nearest metal Ga at 3.07 Å", "from_the_defect_Å": 1.87, "in_the_perfect_film": "O at 2.10, 2.13, 2.17, 2.24, 2.25 and 2.27 Å; nearest metal Ga at 3.09 Å", "moved_from_there_Å": 0.16, "initial-state_shift_in_r²SCAN_eV": -0.42, "of_which_the_change_from_the_perfect_film_eV": -0.08, "shift_with_the_hole_eV": {"r²SCAN": -0.57, "LAK": -0.58, "HSE06": -0.61}}], "other_atoms_within_4_Å": {"columns": "the atom (and its neighbours), its distance from the defect in Å, its initial-state shift in r²SCAN, and the change in that from the perfect film, in eV", "rows": ["In 26 (5 O and 1 H, was 5 O) 2.03 -0.10 -0.06", "O 163 (InGa2) 2.76 0.04 -0.17", "O 156 (In2Ga) 2.76 -0.20 -0.16", "O 140 (In2GaZn) 2.77 -0.06 -0.03", "In 5 (6 O) 2.79 -0.20 0.23", "O 100 (In2Ga) 2.97 -0.42 0.01", "O 136 (In2Ga) 2.97 -0.49 0.29", "O 152 (In3Zn) 3.00 -0.33 -0.11", "In 17 (6 O) 3.12 -0.12 0.06", "O 116 (In2Ga) 3.17 -0.49 0.01", "O 81 (InGa2Zn) 3.24 0.25 0.00", "O 121 (InGa2) 3.40 -0.39 -0.10", "In 18 (5 O, was 6 O) 3.43 0.23 0.00", "O 110 (In2Zn) 3.60 -0.22 0.12", "Ga 47 (4 O) 3.68 -0.24 -0.10", "In 2 (6 O) 3.80 -0.53 0.14", "Ga 37 (5 O) 3.92 -0.15 0.00"]}, "initial-state_shifts_in_r²SCAN_of_the_cell's_98_O": {"mean_change_from_the_perfect_film_of_the_11_within_4_Å_eV": -0.06, "greatest_eV": {"here": 1.35, "at_the_same_sites_in_the_perfect_film": 1.21}, "number_over_+0.8_eV": {"here": 3, "at_the_same_sites_in_the_perfect_film": 3}}, "rough_addition_to_the_shifts_beside_the_defect_if_it_were_alone,_with_no_background_or_free_carriers,_as_a_point_charge_in_the_film's_calculated_static_permittivity_eV": -0.21, "mean_seconds_for_one_hole_on_16_vCPUs,_with_the_last_two_starting_from_r²SCAN's_orbitals": {"the start in PBEsol": 321, "r²SCAN": 442, "LAK": 522, "HSE06": 3008}, "run_times": ["r²SCAN ground state, with core levels and field gradients, in VASP, 2 runs (168 to 169 atoms): 684 to 848 s each on 16 vCPUs (AMD EPYC).", "single points with a core hole in r²SCAN, then LAK, then HSE06, in VASP, 2 runs (169 atoms): 3,781 to 4,809 s each on 16 vCPUs (AMD EPYC, Intel Xeon).", "LAK ground state, with core levels and field gradients, in VASP (169 atoms): 730 s on 16 vCPUs (AMD EPYC).", "HSE06 ground state, with core levels and field gradients, in VASP (169 atoms): 3,264 s on 16 vCPUs (Intel Xeon)."]}